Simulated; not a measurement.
{"formula": "Sr3ZrV2O9", "space_group": "C2", "property": "piezoelectric response", "method": {"name": "r²SCAN+U (U = 1 eV on V), from the Berry phases and stresses of strained cells, the Born charges and the vibrations at Γ, at 0 K, with those charges from Berry phases, and with the electronic permittivity in HSE06, in its magnetic order", "program": "dft", "known_error": "In our tests of r²SCAN on three crystals like wurtzite, d₃₃ was 2 to 20% from the measured one, and a soft crystal's coefficients, or those whose electrons' and atoms' parts largely cancel, can be much further off; none of those tests was on a magnet."}, "notes": ["Perturbation theory here doesn't take r²SCAN with spin, so the electronic permittivity, on which k² and g rest in part, is HSE06's. In our tests HSE06's electronic permittivity was 5% below the measured one in MnO, and 7 to 25% below PBEsol+U's in four oxides.", "The coefficients are the independent ones of one domain, in Voigt's notation, with x along a and y in the plane of a and b. e is for a held strain, and d for a free crystal. Both change sign in the inverted crystal.", "The remaining notes are on the crystal's structure and ground state.", "r²SCAN+U can choose the wrong magnetic order, or give one to a crystal that really has none.", "A U can give moments to a compound with one d electron that really has none, as it does the metal SrVO₃, and VO₂, whose ions really pair.", "With a U, an order of the d orbitals can distort a crystal far more than it really does."], "values": {"largest_longitudinal_e_C_per_m2": 2.8, "largest_longitudinal_d_pC_per_N": 11.1, "largest_shear_d_pC_per_N": 21.7, "size_of_hydrostatic_d_pC_per_N": 6.4, "largest_longitudinal_g_mV_m_per_N": 19.0, "largest_thickness_coupling_k2_percent": 4.4, "largest_shear_thickness_coupling_k2_percent": 8.0, "largest_clamped_film_e31f_C_per_m2": 1.94, "largest_harvesting_figure_GPa": 6.3, "e_C_per_m2": {"e14": -1.6, "e16": -0.98, "e21": -0.84, "e22": -1.61, "e23": -0.83, "e25": -0.82, "e34": -1.28, "e36": -0.76}, "d_pC_per_N": {"d14": -15.3, "d16": -8.8, "d21": -1.3, "d22": -4.5, "d23": -0.7, "d25": -7.5, "d34": -12.3, "d36": -6.8}, "elastic_constants_GPa": {"C11": 297, "C12": 94.9, "C13": 100, "C22": 298, "C23": 103, "C33": 291, "C44": 99.6, "C55": 102, "C66": 96.8, "C15": -3.6, "C25": 11.8, "C35": 3.9, "C46": 8.4}}, "structure": {"cell": {"a": 9.733, "b": 5.561, "c": 6.856, "beta": 90.95}, "sites": [["Sr", "2a", 0, 0, 0], ["Sr", "4c", 0.1658, 0.4996, 0.327], ["Zr", "2b", 0, 0.9988, 0.5], ["V", "4c", 0.1665, 0.4971, 0.8409], ["O", "2a", 0, 0.5125, 0], ["O", "4c", 0.0868, 0.2521, 0.6805], ["O", "4c", 0.0898, 0.7326, 0.6737], ["O", "4c", 0.1701, 0.9962, 0.3249], ["O", "4c", 0.2499, 0.2827, 0.0049]], "relaxed_in": "r²SCAN+U (U = 1 eV on V)", "starting_structure": "a calculated one from the Alexandria database"}, "ground_state": {"method": "r²SCAN+U", "program": "dft", "energy_above_hull_meV_per_atom": 20, "magnetic_order": "antiferromagnetic"}, "notes_on_the_results": {"notes": ["The longitudinal e is largest in size along (x, y, z) = (0.50, 0.67, 0.55), at −2.80 C/m². Of that, +0.15 comes from the electrons with the atoms held, and −2.95 from the atoms' shifts.", "A plate's most nearly longitudinal thickness vibration has a coupling k² of up to 4.4%, with the plate's normal along (x, y, z) = (0.49, 0.68, 0.54). Along it, the static permittivity with the cell held is 62.1, and the stiffness against stretching is 312 GPa. A shear thickness vibration's k² is up to 8.0%, with the normal along (x, y, z) = (0.63, 0.00, 0.77). Its motion is along (x, y, z) = (0.00, 1.00, 0.00), with an e of 2.31 C/m² in size and a stiffness at zero field of 107 GPa. The static permittivity along that normal is 65.5.", "In a film that its substrate holds in the plane, the transverse coefficient e₃₁,f, which is the charge on its faces for a stretch in the plane, is up to 1.94 C/m² in size, with the film's normal along (x, y, z) = (0.77, 0.46, 0.45). With that normal, e₃₁,f is +1.94 C/m² for a stretch along (x, y, z) = (−0.09, 0.77, −0.64), against +0.11 for one across that. Of the +1.94, −0.12 comes from the electrons with the atoms held, and +2.06 from the atoms' shifts, to which the vibration at 88 cm⁻¹ (88% O, by kinetic energy) gives +1.31. The harvesting figure e₃₁,f²/ε is up to 6.3 GPa, with the normal along (x, y, z) = (0.78, 0.46, 0.42), where the film's relative permittivity is 67.4.", "In size, the largest longitudinal d is 11.1 pC/N, along (x, y, z) = (0.52, 0.63, 0.57). The largest voltage coefficient g of a plate with electrodes on its faces, which is d over the free crystal's permittivity, both along its normal, is 19.0 mV m/N, along (x, y, z) = (0.47, 0.66, 0.58). The largest shear coefficient of any cut is 21.7 pC/N in size, with the field along (x, y, z) = (0.65, 0.00, 0.76), and the shear in a plane that contains the field. The hydrostatic coefficient, which is the polarisation that an equal pressure on all sides gives, is 6.4 pC/N in size. For a field along the polar axis, in whichever sense gives the larger result, the least of the three principal strain coefficients is −2.8 pC/N.", "A comparison in PBEsol, with a U of 2.4 eV on V, on the crystal relaxed again, gave no result. Under a small strain the magnetic atoms' orbitals changed their filling, so the response couldn't be followed. That relaxation, and any run in PBEsol with phonons or Berry phases, count in this record's times, but not in its values.", "The remaining notes are on the crystal's structure and ground state.", "The crystal's relaxation began in space group P-3m1 with 15 atoms in the primitive cell, and didn't keep that symmetry."]}, "run_times": {"this_property": ["r²SCAN+U finite-difference Γ-point phonons with their ground state (30 atoms, 72 k-points, spin-polarised): 96 min on 16 vCPUs (Intel Xeon).", "r²SCAN+U single point with Berry-phase polarisation, 55 runs (30 atoms, spin-polarised): from 1.8 min (168 k-points) to 9.2 min (280 k-points) on 16 vCPUs, summing to 3.2 h.", "HSE06 single point (30 atoms, 24 k-points, spin-polarised): 11 min on 16 vCPUs (AMD EPYC).", "HSE06 DFPT permittivity and Born charges with their ground state (30 atoms, 24 k-points, further k-points of its own for the field's response, spin-polarised): 33 min on 32 vCPUs (Intel Xeon).", "PBEsol+U single point, 2 runs (30 atoms, 24 k-points, spin-polarised): 38 to 39 s each on 4 vCPUs (AMD EPYC).", "PBEsol+U single point, 2 runs (30 atoms, spin-polarised): 44 s (128 k-points) and 49 s (120 k-points) on 16 vCPUs (AMD EPYC).", "PBEsol+U search for the lowest filling of the orbitals (30 atoms, 8 k-points, spin-polarised, light settings): 1.9 min on 4 vCPUs (AMD EPYC).", "PBEsol+U relaxation (30 atoms, 48 k-points, spin-polarised, 7 steps): 45 s on 16 vCPUs (AMD EPYC).", "PBEsol+U single point with band energies, 3 runs (30 atoms, 120 k-points, spin-polarised): from 56 s (bands at 32 k-points) to 1.8 min (bands at 120 k-points) on 16 vCPUs (AMD EPYC), summing to 3.8 min.", "PBEsol+U DFPT Γ-point phonons, permittivity and Born charges with their ground state (30 atoms, 120 k-points, further k-points of its own for the field's response, spin-polarised): 65 min on 16 vCPUs (Intel Xeon).", "PBEsol+U single point with Berry-phase polarisation, 8 runs (30 atoms, 280 k-points, spin-polarised): 1.8 to 5.6 min each on 16 vCPUs (Intel Xeon), summing to 25 min.", "Together these used 123 vCPU-hours."]}}